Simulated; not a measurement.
{"formula": "Rb3Tb3TeS8", "space_group": "R-3m", "property": "relaxed structure and formation energy", "method": {"name": "r²SCAN+rVV10", "program": "our DFT code"}, "notes": ["A learned potential took the relaxation's first steps, and DFT finished it. No distortion of lower symmetry was looked for, except any that an order of spins or orbitals brings, so the crystal may be unstable against one.", "The values with spin–orbit coupling rest on a further run, with no atom moved. All the others leave it out.", "The hull is built from a list of measured and predicted phases of these elements, in the same method. Most of those were relaxed by a learned potential and then loosely by DFT, which in a few left the potential's cell as it was.", "A label such as S1 counts that element's sites, in the structure's order.", "Our list of phases has no other structure of this formula, so none was compared.", "Tb is calculated as trivalent, with its 4f electrons held in the core, so their moment and levels are left out. Its PAW file is pslibrary's, regenerated with an added f projector that was set by agreement with VASP.", "Holding 4f in the core leaves false steps in formation energy from one lanthanide to the next. The energy above the hull mostly cancels these steps. A frozen 4f shell overstates the lanthanides' contraction. In our r²SCAN tests against measured cells, insulators' volumes were typically 2% too large with Pr or Nd and 1 to 2% too small with Dy to Tm, against 0.5% too large with Y, La or Lu.", "The gap in r²SCAN+rVV10 is usually too narrow, but the 4f levels that are left out, above all Pr's and Tb's, can really lie inside a wide gap, and make the real one narrower still.", "Its values with spin–orbit coupling are our DFT code's without it, plus the changes that VASP finds in r²SCAN, since our DFT code can't add it with our PAW files that hold 4f electrons in the core."], "values": {"formation_energy_eV_per_atom": -1.736, "energy_above_hull_meV_per_atom": 18, "band_gap_eV": 2.1, "gap_is_direct": false, "least_direct_gap_eV": 2.23, "density_g_per_cm3": 4.33, "volume_Å3_per_atom": 28.58, "magnetic_order_without_4f_moments": "none", "formation_energy_with_spin_orbit_eV_per_atom": -1.729, "band_gap_with_spin_orbit_eV": 2.03, "least_direct_gap_with_spin_orbit_eV": 2.16, "dimensions_of_bonding": 3, "is_polar": false, "nearest_neighbours_Å": {"Te–S": 2.69, "Tb–S": 2.75, "Rb–S": 3.31}, "neighbours": {"Rb": "6 S at 3.31 Å", "Tb": "6 S (2 at 2.75 and 4 at 2.76 Å) [TbS₆ octahedron, angles 84 to 96°]", "Te": "6 S at 2.69 Å [TeS₆ octahedron]", "S1": "3 Tb at 2.75 Å and 3 Rb at 3.31 Å", "S2": "1 Te at 2.69 Å, 2 Tb at 2.76 Å and 2 Rb at 3.31 Å"}, "lowest_mixture_of_other_formulas": [{"formula": "RbTbS2", "space_group": "R-3m", "share_of_atoms": 0.444, "formation_energy_eV_per_atom": -2.179, "structure_is_from": "the Materials Project"}, {"formula": "TbS2", "space_group": "P2_1/c", "share_of_atoms": 0.267, "formation_energy_eV_per_atom": -2.064, "structure_is_from": "the Materials Project"}, {"formula": "Rb2TeS3", "space_group": "P2_1/c", "share_of_atoms": 0.267, "formation_energy_eV_per_atom": -0.882, "structure_is_by_analogy": true}, {"formula": "Te", "share_of_atoms": 0.022}], "energy_above_that_mixture_meV_per_atom": 18}, "structure": {"cell": {"a": 8.004, "c": 23.183}, "sites": [["Rb", "9d", 0.5, 0, 0.5], ["Tb", "9e", 0.5, 0, 0], ["Te", "3a", 0, 0, 0], ["S", "6c", 0, 0, 0.2691], ["S", "18h", 0.1622, 0.8378, 0.0633]], "relaxed_in": "r²SCAN+rVV10", "before_relaxation": {"source": "a calculated one from the Alexandria database", "space_group": "R-3m", "cell": {"a": 8.088, "c": 23.465}, "sites": [["Rb", "9d", 0.5, 0, 0.5], ["Tb", "9e", 0.5, 0, 0], ["Te", "3a", 0, 0, 0], ["S", "6c", 0, 0, 0.2698], ["S", "18h", 0.1621, 0.8379, 0.0624]]}}, "notes_on_the_results": {"notes": ["Through its 6 S, Tb shares edges with 4 Tb and 2 Te. Through its 6 S, Te shares edges with 6 Tb. That count leaves out Rb.", "The formation energy is relative to bcc Rb, hcp Tb (taken without spin, though weak 5d moments would lower that metal by about 20 meV per atom in r²SCAN with 4f frozen), trigonal Te and orthorhombic S₈.", "No moments survive from a start with parallel spins.", "The band gap is indirect, from a point near k = (0.27, 0.37, 1) to the zone-boundary point k = (0.5, 0, 0.5). The least direct gap lies at the zone-boundary point k = (0.5, 0, 0.5). Here k is in the reciprocal axes of the conventional cell.", "In VASP's r²SCAN, the gap with spin–orbit coupling is 2.08 eV, against 2.15 eV without it."], "on_the_method": {"known_error": "On compounds with a large volume per atom in our tests, it missed measured formation enthalpies by 0.06 eV per atom and volumes by 1.7% on average. Its competing phases and elements may have used any of our builds. Put on one zero, their energies agreed within 0.13 meV per atom in nine of ten, but about one magnetic run in fifty ended in another state."}}, "run_times": {"relaxation_and_ground_state": ["The learned potential PET-OMat, first guess at the structure, which DFT may not use (15 atoms): 8 s on 4 vCPUs (AMD EPYC).", "Our DFT code, r²SCAN+rVV10 single point, 2 runs (15 atoms): 29 s (108 k-points) and 36 s (25 k-points, spin-polarised) on 4 vCPUs (Intel Xeon).", "Our DFT code, r²SCAN+rVV10 relaxation (15 atoms, 25 k-points, 4 steps): 11 s on 16 vCPUs (Intel Xeon).", "Our DFT code, r²SCAN+rVV10 single point with band energies, 3 runs (15 atoms, 25 k-points): from 9 s (bands at 22 k-points) to 15 s (bands at 55 k-points) on 16 vCPUs (Intel Xeon), summing to 36 s."]}}